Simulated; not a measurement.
{"formula": "KLiMn2Si4O12", "space_group": "C2/m", "property": "band gap", "method": {"name": "HSE06, without phonons or spin–orbit coupling", "program": "dft", "known_error": "In our tests on 44 magnetic insulators of 3d metals, HSE06 missed the measured gap, mostly an edge of absorption, by 0.7 eV on average, and was usually too wide."}, "notes": ["HSE06's band edges were sought on its k-mesh, at points where the ground state's bands lie at or near their edges, and where its own levels pointed to a narrower gap. So a place that symmetry doesn't fix is usually taken from those bands, and is only rough.", "Excitations within a partly filled d shell can absorb light far below this gap.", "Coordinates of k are in the reciprocal axes of the conventional cell.", "The remaining notes are on the crystal's structure and ground state.", "r²SCAN+U can choose the wrong magnetic order, or give one to a crystal that really has none."], "structure": {"cell": {"a": 5.296, "b": 8.93, "c": 10.081, "beta": 97.83}, "sites": [["K", "2a", 0, 0, 0], ["Li", "2d", 0, 0.5, 0.5], ["Mn", "4h", 0, 0.1528, 0.5], ["Si", "8j", 0.0621, 0.3296, 0.2268], ["O", "4i", 0.1098, 0, 0.3969], ["O", "4i", 0.4528, 0, 0.8318], ["O", "8j", 0.106, 0.3212, 0.386], ["O", "8j", 0.2043, 0.2495, 0.8395]], "relaxed_in": "r²SCAN+U (U = 1.7 eV on Mn)", "starting_structure": "a measured one from the Crystallography Open Database"}, "values": {"band_gap_eV": 4.29, "gap_type": "indirect", "valence_top_at": "zone-boundary point k = (0, 0, 0.5)", "conduction_bottom_at": "near k = (0.03, 0.59, −0.49)", "least_direct_gap_eV": 4.34, "least_direct_gap_at": "zone-boundary point k = (0.5, 0.5, −0.5)", "sizes_of_the_largest_moments_within_atomic_spheres_μB": {"Mn": 3.26}}, "ground_state": {"method": "r²SCAN+U", "program": "dft", "energy_above_hull_meV_per_atom": 0, "band_gap_eV": 2.72, "magnetic_order": "antiferromagnetic"}, "run_times": {"this_property": ["HSE06 single point with band energies (20 atoms, 30 k-points, bands at 7 k-points, spin-polarised): 76 s on 16 vCPUs (AMD EPYC)."]}}